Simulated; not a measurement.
{"formula": "Bi3AsS6", "space_group": "P2_1/m", "property": "Seebeck coefficient against doping and temperature", "of": {"carriers": "holes"}, "method": {"name": "Boltzmann equation at a constant relaxation time, on r²SCAN's bands with spin–orbit coupling and without rVV10", "program": "The DFT code and BoltzTraP2 26.3.1", "known_error": "In our tests on 18 doped crystals with gaps under 1 eV in r²SCAN, it missed 76 measured coefficients by 24 μV/K in the median, and nine in ten by under 100. Our checks add no k-points between the lines that a note describes, so a value can occasionally be off by several times what they show, above all where many bands cross near an edge, as in a supercell."}, "notes": ["The undoped values hang on the gap, and the coefficient above all on the assumption that electrons and holes have the same relaxation time. At 300 K they hold only for a perfect crystal, since a real one's defects can outnumber so few carriers.", "Each mass is that of one parabolic band with as many holes and the same conductivity or Seebeck coefficient. Those are of the holes alone, and count the undoped crystal's own among them.", "The values without an axis are for grains of all orientations side by side. In so low a symmetry the axes are the conductivity's principal ones, which are found anew at each doping and temperature.", "While one sign of carrier conducts, the coefficient depends on how the relaxation time changes with energy, and not on its length. The second set of values has scattering in proportion to the density of states, which in doped crystals missed measurements by more, nearly always falling short, and sometimes had the wrong sign.", "The highest power factor is sought among the dopings of 10¹⁷ to 10²¹ per cm³ that give the coefficient the carriers' own sign, and leave the Fermi level within 0.5 eV of the gap.", "Doping only moves the Fermi level in the static crystal's bands, which is crude at 10²¹ per cm³. Phonon drag and polarons are left out, and whether the crystal can be so doped or so heated isn't calculated.", "The remaining notes are on the crystal's structure and ground state.", "The ground state's two gaps alone don't show whether spin–orbit coupling has inverted the bands.", "Without spin–orbit coupling, the gap in r²SCAN+rVV10 of a compound of Pb, Bi or Po can be far wider than the real one, as it is in PbTe and Bi₂Te₃."], "caution": "Some of these results are doubtful; see the notes after them.", "structure": {"cell": {"a": 11.838, "b": 3.875, "c": 11.789, "beta": 108.04}, "sites": [["Bi", "2e", 0.0411, 0.25, 0.3344], ["Bi", "2e", 0.4315, 0.25, 0.8499], ["Bi", "2e", 0.6553, 0.25, 0.5718], ["As", "2e", 0.8092, 0.25, 0.0406], ["S", "2e", 0.0577, 0.25, 0.8986], ["S", "2e", 0.2282, 0.25, 0.2622], ["S", "2e", 0.3945, 0.25, 0.0667], ["S", "2e", 0.4352, 0.25, 0.6079], ["S", "2e", 0.7528, 0.25, 0.2061], ["S", "2e", 0.8723, 0.25, 0.5096]], "relaxed_in": "r²SCAN+rVV10", "starting_structure": "a calculated one from the Alexandria database"}, "values": {"net_doping_per_cm3": [1e+18, 1e+19, 1e+20, 1e+21], "seebeck_coefficient_microvolt_per_K": {"300 K": [632, 433, 237, 56], "600 K": [204, 488, 299, 111], "900 K": [-223, 63, 328, 148]}, "seebeck_coefficient_with_scattering_by_density_of_states_microvolt_per_K": {"300 K": [606, 408, 216, 45], "600 K": [-440, 391, 279, 91], "900 K": [-359, -338, 226, 123]}, "seebeck_coefficient_by_axis_microvolt_per_K": {"best conducting": {"300 K": [643, 445, 249, 72], "600 K": [82, 502, 318, 131], "900 K": [-276, -18, 339, 161]}, "second": {"300 K": [610, 412, 214, 52], "600 K": [480, 479, 284, 89], "900 K": [-65, 304, 319, 126]}, "third": {"300 K": [634, 436, 238, 3], "600 K": [390, 459, 262, 56], "900 K": [104, 247, 295, 116]}}, "conductivity_over_relaxation_time_1e18_per_ohm_m_s": {"300 K": [0.017, 0.17, 1.7, 12], "600 K": [0.023, 0.13, 1.3, 10], "900 K": [0.29, 0.24, 1.1, 9.1]}, "conductivity_over_relaxation_time_by_axis_1e18_per_ohm_m_s": {"best conducting": {"300 K": [0.026, 0.26, 2.5, 21], "600 K": [0.045, 0.22, 2.2, 20], "900 K": [0.7, 0.51, 2.0, 18]}, "second": {"300 K": [0.015, 0.15, 1.4, 9.0], "600 K": [0.012, 0.094, 0.91, 7.0], "900 K": [0.095, 0.11, 0.7, 5.6]}, "third": {"300 K": [0.011, 0.11, 1.1, 5.7], "600 K": [0.011, 0.078, 0.74, 4.3], "900 K": [0.069, 0.089, 0.52, 3.5]}}, "undoped_seebeck_coefficient_microvolt_per_K": {"300 K": -658, "600 K": -359, "900 K": -246}, "undoped_seebeck_coefficient_with_scattering_by_density_of_states_microvolt_per_K": {"300 K": -1015, "600 K": -517, "900 K": -355}, "undoped_seebeck_coefficient_by_axis_microvolt_per_K": {"best conducting": {"300 K": -806, "600 K": -432, "900 K": -293}, "second": {"300 K": -405, "600 K": -180, "900 K": -102}, "third": {"300 K": -20, "600 K": 24, "900 K": 71}}, "undoped_conductivity_over_relaxation_time_1e18_per_ohm_m_s": {"300 K": 3.4e-05, "600 K": 0.028, "900 K": 0.31}, "undoped_conductivity_over_relaxation_time_by_axis_1e18_per_ohm_m_s": {"best conducting": {"300 K": 7.5e-05, "600 K": 0.067, "900 K": 0.75}, "second": {"300 K": 1.4e-05, "600 K": 0.01, "900 K": 0.098}, "third": {"300 K": 1.2e-05, "600 K": 0.0078, "900 K": 0.069}}, "undoped_carriers_of_each_sign_per_cm3": {"300 K": 360000000000000.0, "600 K": 3.8e+17, "900 K": 5e+18}, "fermi_level_below_the_valence_band_top_eV": {"300 K": [-0.13, -0.07, -0.01, 0.1], "600 K": [-0.31, -0.2, -0.08, 0.08], "900 K": [-0.39, -0.33, -0.16, 0.05]}, "conductivity_mass_in_electron_masses": {"300 K": [1.6, 1.6, 1.7, 2.4], "600 K": [2.1, 2.2, 2.2, 2.7], "900 K": [2.6, 2.6, 2.7, 3.1]}, "seebeck_mass_in_electron_masses": {"300 K": [2.9, 2.9, 2.8, 1.9], "600 K": [2.4, 2.4, 2.4, 2.0], "900 K": [2.2, 2.2, 2.2, 2.0]}, "highest_power_factor_over_relaxation_time_1e10_W_per_m_K2_s": {"300 K": 10, "600 K": 16, "900 K": 21}, "doping_at_that_power_factor_per_cm3": {"300 K": 2e+20, "600 K": 4e+20, "900 K": 7e+20}, "seebeck_coefficient_at_that_power_factor_microvolt_per_K": {"300 K": 180, "600 K": 183, "900 K": 178}, "gap_of_these_bands_eV": 0.61}, "ground_state": {"method": "r²SCAN+rVV10", "program": "dft", "energy_above_hull_meV_per_atom": 71, "magnetic_order": "none"}, "notes_on_the_results": {"notes": ["The undoped crystal's own electrons and holes change the coefficient by 10 μV/K or more up to 10¹⁸ per cm³ at 600 K and up to 10²⁰ at 900 K, and the second set's often at heavier doping and lower temperature too. Those values, of which some even have their sign reversed, hang on the gap, and on giving electrons and holes the same relaxation time. r²SCAN usually makes a gap too narrow. HSE06 gives these bands a gap of 0.95 eV.", "The bands have a gap of 0.61 eV, against a gap of 0.69 eV without spin–orbit coupling.", "Within 0.3 eV of their top, the valence bands have maxima at the zone-boundary point k = (0.5, 0, 0) (one valley), at a point near k = (0.5, 0.17, −0.31) (4 valleys) and at a point near k = (0.31, 0.18, −0.42) (2 valleys, 0.14 eV lower). Here k is in the reciprocal axes of the conventional cell. Valleys with a barrier of under 15 meV between them count as one. Where two bands cross, the interpolation can make the crossing look like a valley.", "The sums count the calculated bands' states within 1.2 eV of the band edges, with BoltzTraP2's limit on the Fermi function's argument (fd._FD_XMAX) set to 60. For the second set, our script finds the mean squared velocity at each energy in bins of 0.005 meV, on up to eight randomly shifted k-meshes.", "BoltzTraP2 interpolated the bands from 2,283 k-points that symmetry leaves distinct, and misses further points near the edges by about 1 meV. The crystal's lattice planes lie up to 11.3 Å apart, so each k-point near a band edge was put on a line of 16 across the zone, at right angles to those planes. As a check, the sums were repeated with lines of half as many, and with a Fourier series that is smoother from one line to the next, each time with other random shifts. That changes the given tables of Seebeck coefficients and conductivities by 2% or less, with a coefficient's size taken as at least 86 μV/K and at most 500."]}, "run_times": {"this_property": ["r²SCAN single point (20 atoms, 18 k-points): 10 s on 4 vCPUs (AMD EPYC).", "r²SCAN single point (20 atoms, 80 k-points): 11 s on 16 vCPUs (AMD EPYC).", "r²SCAN single point with band energies, 3 runs (20 atoms, 48 k-points): from 13 s (bands at 37 k-points) to 24 s (bands at 101 k-points) on 16 vCPUs (AMD EPYC), summing to 53 s.", "r²SCAN+SOC single point with band energies, 4 runs (20 atoms, 48 k-points): from 23 s (bands at 27 k-points) to 2.2 min (bands at 169 k-points) on 16 vCPUs (AMD EPYC), summing to 5.4 min.", "r²SCAN+SOC single point with band energies, 10 runs (20 atoms, 48 k-points): from 2.0 min (bands at 194 k-points) to 11 min (bands at 195 k-points) on 16 vCPUs (Intel Xeon), summing to 59 min.", "BoltzTraP2, band interpolation and Boltzmann transport, 3 runs (20 atoms, 15 bands): from 44 s (1,151 irreducible k-points) to 96 s (2,283 irreducible k-points) on 4 vCPUs (AMD EPYC), summing to 3.2 min.", "BoltzTraP2, band interpolation and search for valleys (20 atoms, 15 bands, 343 irreducible k-points): 7 s on 4 vCPUs (AMD EPYC).", "Together these used 18 vCPU-hours."]}}